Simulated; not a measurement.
{"formula": "BaSc2Si3O10", "space_group": "P2_1/m", "property": "point defect", "of": {"defect": "P on Si's site", "site": ["Si", "4f", 0.3028, 0.5537, 0.7104]}, "method": {"name": "HSE06 supercell at one k-point, with the atoms held where r²SCAN left them after a search in PBEsol, and corrected for its size", "program": "VASP 6.6.1, with our DFT code for the band gap and the permittivities, and pydefect 0.10.1 for the correction"}, "notes": ["Only the nearest neighbours are listed, so longer bonds may be left out.", "The remaining notes are on the crystal's structure and ground state.", "The gap in r²SCAN is typically 20 to 30% too narrow, by our tests."], "caution": "Some of these results are doubtful; see the notes after them.", "values": {"host_band_gap_eV": 6.84, "stable_charges": null, "transition_levels": [{"charges": "+1/-1", "above_valence_band_eV": null, "below_conduction_band_eV": null}]}, "structure": {"cell": {"a": 5.281, "b": 11.948, "c": 6.602, "beta": 107.19}, "sites": [["Ba", "2e", 0.2396, 0.25, 0.4758], ["Sc", "4f", 0.1518, 0.6018, 0.1777], ["Si", "2e", 0.427, 0.25, 0.0121], ["Si", "4f", 0.3028, 0.5537, 0.7104], ["O", "2e", 0.1238, 0.25, 0.8614], ["O", "2e", 0.6539, 0.25, 0.8928], ["O", "4f", 0.102, 0.5424, 0.8577], ["O", "4f", 0.1482, 0.6116, 0.4865], ["O", "4f", 0.4566, 0.0608, 0.6989], ["O", "4f", 0.4587, 0.1424, 0.1686]], "relaxed_in": "r²SCAN", "starting_structure": "a measured one from the Crystallography Open Database"}, "ground_state": {"method": "r²SCAN", "program": "our DFT code", "energy_above_hull_meV_per_atom": 0, "magnetic_order": "none"}, "notes_on_the_results": {"notes": ["Charges from +1 to −1 were calculated, in a supercell of 96 atoms whose images lie 9.6 Å apart. There, at one mean-value k-point, away from Γ, VASP relaxed 15 defect structures with PBEsol, and then, with r²SCAN, the best at each charge that the defect held. A relaxation stops, often at its first step in the second functional, once it is predicted to gain under 4 meV more in the first or 8 meV in the second, and that gain is counted. One that runs out of steps may have up to 50 meV left. The size correction (after Kumagai and Oba) uses a static permittivity of 9.6 to 10.5 by axis. Of two sites it is on the one that is lowest at a charge of +1, by 0.47 eV in PBEsol. Its other charges were started only there, and on another site its levels may differ.", "VASP then ran HSE06 on four of the defect's structures and on the perfect cell, with the atoms held. Those are the states that were stable in r²SCAN or might become so, and the hybrid hasn't tested any other charge. The valence-band top is the perfect cell's highest level, moved by r²SCAN's step from its k-point to the true top, and the gap of 6.8 eV is HSE06's by our DFT code.", "The study in r²SCAN has these doubts. At a charge of −1, but for the move of the conduction-band bottom to HSE06's, electrons are bound hardly more deeply than in the perfect crystal, if at all, and may lie on the host. So that charge isn't counted. Whether a charge more negative than +1 is stable isn't known, since that turns on an energy that this method can't give. The hybrid ran only on its structures, so a level beside a charge of −1 isn't settled here either.", "As the Fermi level rises through the gap, the defect's charge seems to go from +1 to −1. (+1/−1) isn't settled, and came out 5.31 eV above the valence-band top and 1.53 eV below the conduction-band bottom. It takes more than one electron at once (negative U), and there the charge 0 lies 0.91 eV higher.", "Counting from the valence-band top, the study from r²SCAN's energies, in the same gap, has (+1/−1) at 5.22 eV. Not all of that study's levels are settled.", "At a charge of +1, it has 4 O at 1.51 to 1.58 Å, where Si had 4 O at 1.60 to 1.66 Å. At a charge of −1, it has 3 O at 1.58 to 1.63 Å, where Si had 4 O at 1.60 to 1.66 Å (of which 1 O is now 2.65 Å away), and lies 0.3 Å off the site, and one O atom has moved 1.2 Å away from the defect's site.", "HSE06 often makes so wide a gap too narrow, by a few tenths of an eV or, in the widest, by over 2 eV, so levels may lie further from one edge or both than is given, and one just inside the true gap may be missed."], "on_the_method": {"known_error": "Twenty donors' levels were 0.13 eV from measured ones on average, but the eight deeper than 0.1 eV were 0.3 off and the worst 1.2."}}, "run_times": {"this_property": ["Our DFT code, r²SCAN single point (32 atoms, 24 k-points): 22 s on 4 vCPUs (AMD EPYC).", "Our DFT code, HSE06 single point with band energies (32 atoms, 12 k-points, bands at 3 k-points): 1.8 min on 16 vCPUs (AMD EPYC).", "Our DFT code, r²SCAN single point with band energies (32 atoms, 48 k-points, bands at 4 k-points): 25 s on 16 vCPUs (AMD EPYC).", "Our DFT code, r²SCAN DFPT Γ-point phonons, permittivity and Born charges with their ground state (32 atoms, 24 k-points, further k-points of its own for the field's response): 81 s on 16 vCPUs (AMD EPYC).", "pydefect, finite-size charge corrections, 24 runs: 2 to 4 s each on 4 vCPUs, summing to 67 s.", "Its runs, timed or not, include those on the perfect crystal, and the semilocal search for the defect's structures."]}}